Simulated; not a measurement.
{"molecule": "Al(allyl)2", "what": "The cross section and rate for the ionisation of bis(allyl)aluminium by electrons, with its polarisability, in the gas", "formula": "C6H10Al", "ligands": {"allyl": "allyl"}, "about": "Each species is calculated as one molecule in vacuum, in its lowest form found. Molecules are chosen to fill series, and some have never been made.", "series": ["The ions of M(allyl)2, in the gas", "The ions of AlX2, in the gas", "The ions of Al(allyl)ₙ, in the gas", "The ions of Al(allyl)₂₋ₙMeₙ, in the gas"], "method": {"structure": "The lowest form found of the neutral, a doublet, from starts that the learned potential OrbMol-v2 proposed. It was relaxed in ωB97X-D3(BJ), in PySCF.", "cross_section": "The binary-encounter-Bethe (BEB) model of Kim and Rudd (Phys. Rev. A 50, 3954), a formula with no fitted constant, on the binding and kinetic energies of Hartree–Fock orbitals from PySCF 2.15.1. Those are in def2-TZVP. The level with the largest share (96%) of the orbital that ωB97X-D3(BJ)'s ion lacks is moved to ωB97M-V's vertical ionisation energy, as is any that lies above that, and the others keep Hartree–Fock's energies, which are often too deep. The rates depend strongly on those levels, so they're rougher than the peak. It's the total over all the ions that a collision gives, but leaves out excitation followed by autoionisation. Orbitals of like energies are listed together. Atoms beyond Ne have that basis uncontracted, and SBKJC core potentials, after Huo and Kim (Chem. Phys. Lett. 319, 576). Ionisation from those cores is left out.", "on_G₀W₀'s_levels": "The same sum, on ωB97X-D3(BJ)'s orbitals in that basis, with their binding energies from PySCF's G₀W₀ (density-fitted, by analytic continuation), and with no level moved. Each estimates a band of the photoelectron spectrum, without spin–orbit coupling, though beyond about 20 eV a real band often breaks up into satellites. Levels that DFT puts deeper than 40 eV only keep DFT's energies, and are marked so. A level's make-up is Löwdin's, in the free atoms' orbitals. Each spin has levels of its own, which only roughly stand for the ion's multiplets.", "dipole_and_polarisability": "ωB97M-V without its VV10 term, in PySCF, with all electrons in x2c-TZVPPall and diffuse functions. The polarisability is the electronic part alone, from the dipole in small static fields."}, "checks_against_measurements": ["On 13 measured peak cross sections of main-group molecules (etchants, CO2 and halides of Si, Ga, Ge and Sn), BEB on Hartree–Fock's levels is off by a mean of 1.54 Å² (20.6%), and it misses the limits that were set beforehand (20% in values, 50% in their differences, and 85% of those with the right sign). Its mean signed error is -9.8%, and its largest is 3.71 Å². Its differences between related molecules are 38% off, and 10 of the 11 that are clearly not zero have the right sign. On those 13, BEB on G₀W₀'s levels is off by 22.7%, and misses the limits too. On 7 more (alcohols, oxides of nitrogen and C2H2), which are too few to judge, the two are off by 12.5% and 20.6%, or 16.1% and 19.5% with a rough value for SiMe4.", "The rates, and the cross sections away from the peak, aren't checked.", "On 240 measured photoelectron bands up to 20 eV, of 50 small closed-shell molecules with no metal (matched in order), G₀W₀ is off by a mean of 0.24 eV (1.6%) and at most 1.0 eV, which passes the limit of 3% that was set beforehand. On 58 measured first bands of closed shells, many with heavy atoms, G₀W₀ is off by a mean of 0.15 eV (1.3%) and at most 0.5 eV, which passes the limit of 3% that was set beforehand. Radicals' aren't checked.", "On 16 measured polarisabilities (of hydrides, halides, three metallocenes and OsO4), ωB97M-V is off by a mean of 0.31 Å³ (3.6%), which passes the limit of 6% that was set beforehand, as do its trends. It had no case like this one, so this counts as unchecked."], "vertical_ionisation_energy_eV": {"ωB97M-V": 6.59, "PBE0-D3(BJ)": 6.71, "r²SCAN-D4": 6.75, "B2GP-PLYP-D3(BJ)": 6.62, "CCSD(T)": 6.7}, "Hartree–Fock_orbitals_[binding_eV,kinetic_eV,electrons]": [[7.2, 17.4, 1, "moved to the ionisation energy"], [8.8, 25.9, 2], [9.5, 26.2, 2], [11.9, 27.9, 2], [13.2, 30.0, 2], [13.8, 28.9, 2], [14.2, 28.2, 2], [14.7, 31.7, 2], [15.0, 23.5, 1], [15.4, 22.4, 1], [15.6, 30.9, 2], [16.2, 31.2, 2], [17.1, 27.0, 2], [18.1, 26.8, 2], [20.2, 32.1, 2], [21.0, 32.0, 2], [24.7, 36.7, 2], [25.2, 37.4, 2], [28.6, 39.2, 2], [30.1, 37.5, 2], [305.6, 435.9, 12]], "BEB_cross_section_Å²": {"8 eV": 0.371, "10 eV": 1.19, "12 eV": 2.33, "15 eV": 4.23, "20 eV": 8.09, "30 eV": 13.6, "50 eV": 17.8, "70 eV": 18.3, "100 eV": 17.5, "200 eV": 13.5, "500 eV": 7.73, "1000 eV": 4.65}, "its_peak": {"eV": 67, "Å²": 18.4}, "BEB_rate_coefficient_for_Maxwellian_electrons_m³_per_s": {"kT = 2 eV": {"value": 1.4e-15, "with_the_methods'_highest_and_lowest_ionisation_energies": [1.3e-15, 1.4e-15]}, "kT = 3 eV": {"value": 7.3e-15, "with_the_methods'_highest_and_lowest_ionisation_energies": [7e-15, 7.3e-15]}, "kT = 5 eV": {"value": 3.4e-14, "with_the_methods'_highest_and_lowest_ionisation_energies": [3.4e-14, 3.4e-14]}, "kT = 10 eV": {"value": 1.5e-13, "with_the_methods'_highest_and_lowest_ionisation_energies": [1.4e-13, 1.5e-13]}}, "on_G₀W₀'s_levels": {"G₀W₀_levels_[binding_eV,kinetic_eV,electrons,make-up]": [[6.9, 19.4, 1, "37% Al 3p, 32% C 2p"], [8.8, 27.3, 3, "82% C 2p"], [9.2, 26.4, 1, "78% C 2p"], [11.0, 29.3, 1, "86% C 2p"], [11.3, 29.7, 1, "85% C 2p"], [12.4, 30.5, 2, "56% C 2p, 41% H 1s"], [12.9, 30.2, 2, "62% C 2p, 32% H 1s"], [13.2, 29.4, 2, "64% C 2p, 33% H 1s"], [13.5, 32.8, 2, "67% C 2p, 31% H 1s"], [13.8, 24.0, 1, "73% C 2p"], [14.1, 23.2, 1, "75% C 2p"], [14.4, 30.4, 2, "72% C 2p, 21% H 1s"], [14.8, 31.3, 2, "70% C 2p, 25% H 1s"], [15.7, 27.4, 2, "66% C 2p, 26% H 1s"], [16.5, 27.0, 2, "65% C 2p, 27% H 1s"], [18.3, 32.8, 2, "37% C 2p, 33% H 1s"], [18.7, 32.3, 2, "37% C 2p, 32% H 1s"], [21.6, 37.9, 4, "48% C 2s, 24% C 2p"], [24.6, 39.8, 2, "68% C 2s"], [25.6, 37.9, 2, "63% C 2s"], [279.6, 435.5, 12, "99% C 1s", "DFT's"]], "BEB_cross_section_Å²": {"8 eV": 0.234, "10 eV": 1.07, "12 eV": 2.27, "15 eV": 4.66, "20 eV": 9.19, "30 eV": 15.4, "50 eV": 19.8, "70 eV": 20.3, "100 eV": 19.3, "200 eV": 14.8, "500 eV": 8.43, "1000 eV": 5.05}, "its_peak": {"eV": 66, "Å²": 20.3}, "BEB_rate_coefficient_for_Maxwellian_electrons_m³_per_s": {"kT = 2 eV": 1.3e-15, "kT = 3 eV": 7.4e-15, "kT = 5 eV": 3.7e-14, "kT = 10 eV": 1.6e-13}, "agreement": "Its first level, at 6.92 eV, is 5% above ωB97M-V's vertical ionisation energy. Its peak is 11% above that on Hartree–Fock's levels, and its rate at kT = 3 eV is 2% above theirs."}, "in_ωB97M-V": {"dipole_moment_D": 0.59, "mean_polarisability_Å³": 17.3}, "atoms_in_ωB97X-D3(BJ)_Å": "Al 0.000 0.000 0.000; C 1.215 -1.493 -0.518; C 2.053 -1.074 -1.676; C 3.307 -0.602 -1.619; H 1.832 -1.739 0.362; H 0.603 -2.377 -0.761; H 1.568 -1.124 -2.661; H 3.846 -0.528 -0.667; H 3.839 -0.287 -2.521; C 0.837 1.921 0.398; C 0.575 1.803 -0.992; C -0.693 1.374 -1.472; H 0.062 2.350 1.045; H 1.866 2.089 0.726; H 1.439 1.654 -1.650; H -1.595 1.766 -0.985; H -0.803 1.146 -2.535", "run_times": ["ωB97X-D3(BJ) relaxations of a neutral species, with its vibrations, and its single points in four functionals and with spin–orbit coupling, and its ions at that structure, its Hartree–Fock orbitals and its dipole in small fields, in PySCF (17 atoms): 538 s on 8 vCPUs (AMD EPYC).", "ωB97X-D3(BJ) single points of a neutral and its cation, with the neutral's Hartree–Fock orbitals and G0W0 levels, in PySCF (17 atoms): 211 s on 8 vCPUs (AMD EPYC)."]}